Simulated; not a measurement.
{"title": "A matched pair for the selective deposition of HfO₂: HfCp(NMe₂)₃, with HexSH as the inhibitor, on Cu(111) and on SiO₂", "precursor": "HfCp(NMe₂)₃ [(cyclopentadienyl)tris(dimethylamido)hafnium]", "inhibitor": "HexSH [hexanethiol]", "co-reactant": "H₂O [water]", "series": ["Selective deposition: HfCp(NMe₂)₃ [(cyclopentadienyl)tris(dimethylamido)hafnium], after each inhibitor, on two surfaces. The first is bare Cu(111), and the second is amorphous SiO₂ with 4.1 OH per nm²"], "method": "Plane-wave PAW DFT, on periodic slabs. Learned potentials quenched any glass and proposed the poses and paths, and r²SCAN+rVV10 refined the lowest, so it gives the structures, bond lengths and charges. The other functionals' energies are single points on those structures, with hybrids only where the slab has a gap. A lower pose or path may exist, and only a few sorts of first reaction were searched. On a layer those were up to three sorts at what is left of the surface, and one attack on the inhibitor.", "known_errors": "Such calculations failed our test of whether they predict a measured selectivity. A kinetic rule, which we fixed beforehand, turned their energies into a call of growth on one surface, on the other, or with no selectivity. It was right for 22 of 50 published cases (44%), where always saying “no selectivity” is right for 25. Of the 25 selective cases it got 6 and had 3 backwards, and it called 9 of the other 25 selective. Where all the functionals agreed it was right for 19 of 38. On 24 further cases it got 11, as does that same guess. This tests the slabs, the energies and that rule together, and says nothing of any one energy's accuracy. The simpler comparisons of rates that are given here weren't tested themselves, and neither they nor the methods' agreement should be read as a forecast of whether or where a film grows. Each surface is one small, ideal patch, which is taken to stay as it is. A rate is that of the most reactive site that was found, however scarce, so a face with few such sites can seem as reactive as one with many. Steps, grain boundaries, dirt, later reactions, the precursor's decomposition in the gas and the growth of nuclei are left out, so a ratio of first steps' rates isn't a film's selectivity. This method's transition states missed our check against measurements: r²SCAN+rVV10 put 18 of 19, mostly of small molecules on silicon and metals, lower against the gas than experiments do, and was off by 0.38 eV on average (76% of their mean size, or 3.7 decades in a rate at 250 °C), and rev-vdW-DF2 by 0.30 eV (59%). A second check judged r²SCAN+rVV10's mean errors by pass marks that we fixed beforehand. Its measurements are mostly of small molecules, and its desorptions mostly of weakly bound ones, near 200 K. The 55 free-energy barriers to desorption from metals were 22% off, mostly too high, which passes, but is no better than guessing one value for all (rev-vdW-DF2 was 30% off, mostly too low, and misses). Without Au and Ag r²SCAN+rVV10's error is 32%, which would miss. The 31 on bare oxides and graphite were 18% off, which passes (rev-vdW-DF2 was 29% off, and misses). The 20 prefactors of desorption were 1.5 decades off, mostly too high, which only just passes, but is no better than guessing one value for all. The 16 free-energy barriers to a first reaction on metals were 26% off, mostly too low, which misses (rev-vdW-DF2 was 26% off, mostly too low, and misses). The 14 free-energy barriers to a layer's decomposition on metals were 51% off, mostly too high, which misses, and is no better than guessing one value for all (rev-vdW-DF2 was 50% off, and misses). The worst was four times too high, in a perfect layer that left its fragments no free site, and 3 more layers gave no value. The 10 chances that a precursor reacts at a collision were 4.2 decades off, too high in 8, which misses, and is no better than guessing one value for all (rev-vdW-DF2 was 4.0 decades off, too high in 8, and misses). About half of those references are our estimates from the dose that saturates a face, whereas the calculation is for its best site. The 12 chances that H₂ or CH₄ reacts at a collision with a metal were 1.6 decades off, too high in 12, which passes (rev-vdW-DF2 was 1.0 decades off, too high in 10, and passes). The 43 full layers' densities were 27% off, which misses. On metals the outcome was right for 42 of 43 molecules that react on heating, and 18 of 27 that leave whole, which misses. Another 5 of its slowest cases hadn't ended. No rate was checked for a precursor of Mo, Ru or Hf, on a native oxide, or for any precursor on a layer. The SiO₂ slab isn't in its lowest form. The values here count from the slab as it was prepared, unless they say otherwise.", "definitions": "Energies are electronic ones, in eV, with no zero-point term. A binding energy, a top and a reaction energy count from the surface and the molecule apart, and are negative where they lie lower. A reaction's top is its highest saddle, or what stands in for one, and its products may lie higher still. Its barrier is that top above the whole molecule's bound state, as it's given. No barrier was searched between that state and the gas or a path's start, so the desorption barrier is taken as the binding's size. A reaction's values are those of the site where its path was followed, and its product may lie lower at another. A table of the fastest reaction's rates takes each method's own fastest at each temperature. But on a layer each reaction's way in from the gas was followed too, and gives the top where it's the harder step. A layer's loss counts from the intact layer, with any co-reactant apart. It's that of one of the better-held molecules, so a weaker one may go sooner, and the last ones later. A method that has no value for it is given r²SCAN+rVV10's in the fates. Those and the uptakes are a freshly dosed layer's, before any co-reactant. A star marks what is bound to the surface, and ·H a molecule or ligand that has taken up a hydrogen.", "rates": {"about": "Rates are by transition-state theory, from each named method's energies on r²SCAN+rVV10's structures, with a value for each temperature. The spread is the range of the methods' logarithms. rev-vdW-DF2 and optB88-vdW are close kin, so their agreement shows little. Gases are ideal, with their translation, rigid rotation, symmetry number and spin. Calculated vibrations are r²SCAN+rVV10's harmonic ones, of the whole molecule and of the surface's light atoms that it engages. A small imaginary one counts as real, and any under 50 cm⁻¹ is raised to that. Estimated vibrations come from a rule of ours, which turns a gas's rigid motions into soft vibrations and is fitted to calculated ones, so their prefactors are only typical ones. On 919 calculated states, most of them outside that fit, it misses the free energy's thermal part by 12% on average (about 13-fold in a rate at 280 °C), and by far more with bulky ligands, so it's shifted to match a like calculated state where there is one. For a bulky precursor that is bonded or reacting on an insulator's layer, that shift instead comes from fits of ours to how tightly its structure is held, made on about 4,000 calculated states. With each face left out in turn, they miss those states' thermal part by 5% on average (about threefold in a rate at 250 °C). They're less sure in the most crowded states, and at a top that is no saddle. On a conductor's layer the same fits are used, and are less sure, since they were made on insulators. They're corrected there by half of their mean miss on the clean face, for that precursor or else for others. Every site is taken to cover 0.2 nm², to match the calculated one, to ignore its neighbours and to trap each molecule that strikes it while it's empty. Desorption follows from that by detailed balance. “At once” marks a constant over kT/h, about 10¹³ s⁻¹, where this theory fails and no spread is given. A reaction's rate is how fast an unreacted site is converted for good, if that were its only reaction. A product can fall back until its by-product leaves, or until a further step uses it up, which is assumed to take a second. Only the time that a site spends unreacted is counted, so a rate can exceed that step's. A layer's group that leaves as a molecule counts as lost only once it's in the gas. An H atom that splits off an arriving molecule on a metal is assumed not to return. The rate includes the wait for a molecule, so it can't exceed the collisions, and methods that all reach that limit may still differ on the barrier. Tunnelling, other conformers and a weakly bound molecule's free gliding are left out, so the spread isn't the whole error. These are single steps on an ideal face, and not rates of growth.", "celsius": [150, 250, 350], "pressures_Pa": {"precursor": 10, "inhibitor": 100, "co-reactant": 100}}, "surfaces": {"Cu(111)": {"is": "bare Cu(111)", "work_function_eV": {"r²SCAN+rVV10": 4.93}}, "SiO₂": {"is": "amorphous SiO₂ with 4.1 OH per nm²", "note": "This is one patch of 1.5 nm² of one glass, whose sites differ from each other and from other patches'. It has strained small rings, and hollows about 5 Å deep.", "slab's_band_edges_from_the_vacuum_eV": {"r²SCAN+rVV10": {"highest_filled": -8.15, "lowest_empty": -1.93}, "HSE06-D3(BJ)": {"highest_filled": -9.09, "lowest_empty": -1.75}}}}, "precursor_on_the_clean_surfaces": {"Cu(111)": {"cell": "0.88 nm², 64 atoms before the gas, 4×4 k-points and 510 eV", "doubts": ["Some of these results are doubtful; see the notes after them."], "whole_molecule": {"held_by": "3 bonds between its N and the face's Cu and 3 bonds between its Hf and the face's Cu", "shortest_distances_Å": {"its N to the face's Cu": 2.24, "its Hf to the face's Cu": 3.09}, "its_most_stretched_bond": "Hf–N, by 4%", "bader_charge_of_the_bound_molecule_e": 0.0, "binding_energy_eV": {"r²SCAN+rVV10": -1.37, "rev-vdW-DF2": -0.8, "optB88-vdW": -1.01, "spread": "0.57 eV (42%)"}, "vibrations": "calculated", "desorption": {"log10_prefactor_per_second_at_250_C": 21.4, "log10_rate_constant_per_second": {"r²SCAN+rVV10": [5.9, 8.9, 10.8], "rev-vdW-DF2": [12.6, "at once", "at once"], "optB88-vdW": [10.1, 12.3, "at once"], "spread": [6.7, null, null]}}}, "fastest_reaction_by_r²SCAN+rVV10_at_250_C": {"equation": "HfCp(NMe₂)₃ → C₁₁H₂₂HfN₃* + H*, by C–H scission", "doubts": ["Some of these results are doubtful; see the notes after them."], "sort": "scission of one of its C–H bonds", "lengths_at_its_top_Å": {"C–H, parting": 1.83}, "bader_charge_of_the_gas's_atoms_at_its_end_e": 0.03, "reaction_energy_eV": {"r²SCAN+rVV10": -0.87, "rev-vdW-DF2": -0.5, "optB88-vdW": -0.7, "spread": "0.37 eV (43%)"}, "vibrations": "calculated", "log10_prefactor_per_second_at_250_C": 15.0, "notes_on_the_results": {"doubts": ["By r²SCAN+rVV10 at 250 °C its H could return within a second, so its rate holds only if that H is carried off."]}}, "other_reactions": [{"equation": "HfCp(NMe₂)₃ → Hf(C₅H₅)(NMe₂)₂* + NMe₂*", "doubts": ["Some of these results are doubtful; see the notes after them."], "r²SCAN+rVV10": {"reaction_energy_eV": -1.3}, "notes_on_the_results": {"doubts": ["At 250 °C its product mostly falls back.", "On its path the molecule comes near its periodic image, so the values include that contact."]}}, {"equation": "HfCp(NMe₂)₃ → Hf(NMe₂)₃* + C₅H₅*", "doubts": ["Some of these results are doubtful; see the notes after them."], "r²SCAN+rVV10": {"reaction_energy_eV": -1.75}, "notes_on_the_results": {"doubts": ["Another proposed path, which might be lower, came to nothing in DFT.", "On its path the molecule comes near its periodic image, so the values include that contact.", "Its reaction energy is that of a lower form of the product, to which no way was calculated."]}}], "notes_on_the_results": {"doubts": ["The bound molecule comes within 2.3 Å of its periodic image, so its energy includes that contact."]}}, "SiO₂": {"cell": "1.45 nm², 101 atoms before the gas, 1×1 k-points and 540 eV", "doubts": ["Some of these results are doubtful; see the notes after them."], "whole_molecule": {"held_by": "1 hydrogen bond between its N and the face's H", "shortest_distances_Å": {"its N to the face's H": 1.6}, "its_most_stretched_bond": "Hf–N, by 5%", "bader_charge_of_the_bound_molecule_e": 0.15, "binding_energy_eV": {"r²SCAN+rVV10": -1.3, "rev-vdW-DF2": -1.15, "optB88-vdW": -1.51, "HSE06-D3(BJ)": -1.37, "ωB97M-V": -1.32, "spread": "0.36 eV (28%)"}, "vibrations": "calculated", "desorption": {"log10_prefactor_per_second_at_250_C": 20.6, "log10_rate_constant_per_second": {"r²SCAN+rVV10": [6.2, 9.0, 10.9], "rev-vdW-DF2": [8.0, 10.4, 12.0], "optB88-vdW": [3.7, 6.9, 9.1], "HSE06-D3(BJ)": [5.4, 8.3, 10.3], "ωB97M-V": [6.0, 8.8, 10.7], "spread": [4.3, 3.5, 2.9]}}}, "fastest_reaction_by_r²SCAN+rVV10_at_250_C": {"equation": "O–H* + HfCp(NMe₂)₃ → O–Hf(C₅H₅)(NMe₂)₂* + HNMe₂", "sort": "exchange of its NMe₂ with the face's O–H", "lengths_at_its_top_Å": {"O–H, parting": 1.85, "H–N, forming": 1.02, "Hf–O, forming": 2.92}, "reaction_energy_with_the_by_product_in_the_gas_eV": {"r²SCAN+rVV10": -1.74, "rev-vdW-DF2": -1.66, "optB88-vdW": -1.95, "HSE06-D3(BJ)": -1.9, "ωB97M-V": -1.85, "spread": "0.29 eV (17%)"}, "desorption_barrier_of_the_by_product_eV": {"r²SCAN+rVV10": 0.58, "rev-vdW-DF2": 0.46, "optB88-vdW": 0.57, "HSE06-D3(BJ)": 0.44, "ωB97M-V": 0.62, "spread": "0.18 eV (31%)"}, "vibrations": "calculated"}, "other_reactions": [{"equation": "O–H* + HfCp(NMe₂)₃ → O–Hf(NMe₂)₃* + CpH", "doubts": ["Some of these results are doubtful; see the notes after them."], "r²SCAN+rVV10": {"reaction_energy_with_the_by_product_in_the_gas_eV": -0.67}, "notes_on_the_results": {"doubts": ["Another proposed path, which might be lower, came to nothing in DFT."]}}], "notes_on_the_results": {"doubts": ["One of its paths starts from a minimum at about -1.8 eV in r²SCAN+rVV10, which lies below the bound molecule but wasn't counted as whole. A molecule that settles there is held more firmly, and may face higher barriers, than is given."]}}}, "inhibitor_on_the_clean_surfaces": {"Cu(111)": {"cell": "0.88 nm², 64 atoms before the gas, 4×4 k-points and 510 eV", "doubts": ["Some of these results are doubtful; see the notes after them."], "whole_molecule": {"held_by": "1 bond between its S and the face's Cu", "shortest_distances_Å": {"its S to the face's Cu": 2.31}, "bader_charge_of_the_bound_molecule_e": 0.02, "binding_energy_eV": {"r²SCAN+rVV10": -1.39, "rev-vdW-DF2": -1.09, "optB88-vdW": -1.22, "spread": "0.30 eV (22%)"}, "vibrations": "calculated", "desorption": {"log10_prefactor_per_second_at_250_C": 18.1, "log10_rate_constant_per_second": {"r²SCAN+rVV10": [2.3, 5.3, 7.4], "rev-vdW-DF2": [5.8, 8.2, 9.8], "optB88-vdW": [4.3, 6.9, 8.7], "spread": [3.5, 2.9, 2.4]}}}, "fastest_reaction_by_r²SCAN+rVV10_at_250_C": {"equation": "HexSH → C₆H₁₃S* + H*, by S–H scission", "doubts": ["Some of these results are doubtful; see the notes after them."], "sort": "scission of its S–H bond", "lengths_at_its_top_Å": {"S–H, parting": 1.67}, "bader_charge_of_the_gas's_atoms_at_its_end_e": -0.72, "vibrations": "calculated", "log10_prefactor_per_second_at_250_C": 13.3, "notes_on_the_results": {"doubts": ["Its reaction energy is that of a lower form of the product, to which no way was calculated."]}}, "other_reactions": [{"equation": "HexSH → SH* + C₆H₁₃*", "doubts": ["Some of these results are doubtful; see the notes after them."], "notes_on_the_results": {"doubts": ["At 250 °C its product mostly falls back.", "On its path the molecule comes near its periodic image, so the values include that contact."]}}], "notes_on_the_results": {"doubts": ["The bound molecule comes within 2.5 Å of its periodic image, so its energy includes that contact."]}}, "SiO₂": {"cell": "1.45 nm², 101 atoms before the gas, 1×1 k-points and 540 eV", "whole_molecule": {"held_by": "2 hydrogen bonds between its S and the face's H", "shortest_distances_Å": {"its S to the face's H": 2.21}, "bader_charge_of_the_bound_molecule_e": 0.09, "binding_energy_eV": {"r²SCAN+rVV10": -1.04, "rev-vdW-DF2": -0.99, "optB88-vdW": -1.29, "HSE06-D3(BJ)": -1.16, "ωB97M-V": -1.05, "spread": "0.30 eV (29%)"}, "vibrations": "calculated", "desorption": {"log10_prefactor_per_second_at_250_C": 17.9, "log10_rate_constant_per_second": {"r²SCAN+rVV10": [6.9, 9.0, 10.4], "rev-vdW-DF2": [7.5, 9.6, 10.9], "optB88-vdW": [3.9, 6.6, 8.4], "HSE06-D3(BJ)": [5.4, 7.8, 9.4], "ωB97M-V": [6.8, 8.9, 10.4], "spread": [3.6, 3.0, 2.5]}}}, "fastest_reaction_by_r²SCAN+rVV10_at_250_C": {"equation": "OH* + HexSH → C₆H₁₃S* + H₂O", "sort": "condensation of its S–H with the face's O–H group", "lengths_at_its_top_Å": {"S–H, parting": 2.88, "Si–O, parting": 2.25, "H–O, forming": 0.98, "Si–S, forming": 2.16}, "reaction_energy_with_the_by_product_in_the_gas_eV": {"r²SCAN+rVV10": 0.34, "rev-vdW-DF2": 0.29, "optB88-vdW": 0.1, "HSE06-D3(BJ)": 0.15, "ωB97M-V": 0.29, "spread": "0.24 eV (71%)"}, "desorption_barrier_of_the_by_product_eV": {"r²SCAN+rVV10": 0.38, "rev-vdW-DF2": 0.35, "optB88-vdW": 0.39, "HSE06-D3(BJ)": 0.36, "ωB97M-V": 0.36, "spread": "0.04 eV (11%)"}, "vibrations": "calculated", "log10_prefactor_per_second_at_250_C": 12.3}, "other_reactions": [{"equation": "HexSH → C₆H₁₃S* + H*, by S–H scission, opening one of the face's Si–O bonds", "doubts": ["Some of these results are doubtful; see the notes after them."], "notes_on_the_results": {"doubts": ["At 250 °C its product mostly falls back.", "One of its bonds parts where no saddle was located, so its saddle is that of another stage.", "A path with a saddle 0.16 eV lower was passed over, for its poorer product or its other stages."]}}]}}, "inhibitor_layers": {"Cu(111)": {"form": "a layer of C₆H₁₃S from HexSH, held by S–Cu bonds (HexSH → C₆H₁₃S* + ½ H₂)", "molecules_in_the_cell": 9, "molecules_per_nm2": 6.1, "height_Å": 10.5, "bonds_to_the_face": {"S–Cu": {"for_each_molecule": 3.0, "mean_Å": 2.31}}, "share_of_the_face_hidden_from_above": 0.98, "widest_opening_from_above_Å": 0.4, "widest_opening_with_one_missing_Å": 2.4, "energy_of_adding_the_first_eV": {"r²SCAN+rVV10": -1.84, "rev-vdW-DF2": -1.42, "optB88-vdW": -1.51, "spread": "0.42 eV (23%)"}, "loss_by_heat": {"equation": "C₆H₁₃S* → C₆H₁₃* + S*", "doubts": ["Some of these results are doubtful; see the notes after them."], "reaction_energy_eV": {"r²SCAN+rVV10": 1.42, "rev-vdW-DF2": 1.31, "optB88-vdW": 1.26, "spread": "0.16 eV (11%)"}, "vibrations": "calculated and estimated", "log10_rate_of_crossing_its_top_per_molecule_per_second": {"r²SCAN+rVV10": [-5.2, -1.7, 0.7], "rev-vdW-DF2": [-3.7, -0.5, 1.7], "optB88-vdW": [-3.3, -0.2, 1.9], "spread": [1.9, 1.5, 1.2]}, "notes_on_the_results": {"doubts": ["By r²SCAN+rVV10 at 250 °C its product mostly falls back, so its rate of crossing is an upper limit on its decomposing by this path.", "In C₆H₁₃S* → C₆H₁₃* + S* nothing was followed to the gas. Its products lie where the path ended, which may be far above their lowest places. So the molecule may decompose nearly as fast as it crosses that top."]}}, "loss_by_H₂O": {"equation": "C₆H₁₃S* + H₂O → HexSH + OH*", "reaction_energy_with_the_by_product_in_the_gas_eV": {"r²SCAN+rVV10": 1.88, "rev-vdW-DF2": 1.76, "optB88-vdW": 2.02, "spread": "0.26 eV (14%)"}, "vibrations": "calculated", "log10_rate_per_molecule_per_second": {"r²SCAN+rVV10": [-12.5, -9.6, -7.8], "rev-vdW-DF2": [-12.7, -10.0, -8.1], "optB88-vdW": [-13.8, -9.7, -7.5], "spread": [1.3, 0.4, 0.6]}, "notes_on_the_results": {"doubts": ["This is of H₂O's binding. No bound state of the whole molecule was found."]}}}, "SiO₂": {"form": "a layer of C₆H₁₃S from HexSH, held by S–Si bonds, in place of some of the face's OH (HexSH + OH* → C₆H₁₃S* + H₂O)", "molecules_in_the_cell": 5, "molecules_per_nm2": 3.4, "height_Å": 5.7, "bonds_to_the_face": {"S–Si": {"for_each_molecule": 1.0, "mean_Å": 2.11}}, "share_of_the_face_hidden_from_above": 1.0, "widest_opening_from_above_Å": 0.2, "widest_opening_with_one_missing_Å": 3.3, "face's_protons_left_in_the_cell": {"O–H": 1}, "energy_of_adding_the_first_eV": {"r²SCAN+rVV10": -0.01, "rev-vdW-DF2": -0.03, "optB88-vdW": -0.29, "HSE06-D3(BJ)": -0.21, "ωB97M-V": -0.08, "spread": "0.28 eV"}, "notes_on_the_results": {"doubts": ["By r²SCAN+rVV10 this form wouldn't be taken up in 100 s at 100 Pa and then stay for a second, between 100 and 300 °C, so the layer may not form.", "At 200 °C, with the inhibitor at 100 Pa and what it gives off at 0.1 Pa, this layer's free energy is about 1.2 eV a cell above that of a layer of 1 molecule, by r²SCAN+rVV10 and a lone molecule's thermal terms. So it would fill only with more of the inhibitor, or less of that gas."]}}}, "precursor_on_a_full_layer": {"Cu(111)": {"note": "These take the layer as given, though r²SCAN+rVV10 doesn't show it to stay at 350 °C.", "not_searched": ["The clean face's reaction HfCp(NMe₂)₃ → Hf(NMe₂)₃* + C₅H₅* wasn't searched here."], "whole_molecule": {"held_by": "no bond or hydrogen bond, going by distances", "shortest_distances_Å": {"its H to an inhibitor's H": 2.23}, "height_of_its_Hf_above_the_undisturbed_layer's_highest_heavy_atom_Å": 4.3, "bader_charge_of_the_bound_molecule_e": 0.01, "binding_energy_eV": {"r²SCAN+rVV10": -0.51, "rev-vdW-DF2": -0.42, "optB88-vdW": -0.66, "spread": "0.24 eV (47%)"}, "vibrations": "estimated", "desorption": {"log10_rate_constant_per_second": {"r²SCAN+rVV10": ["at once", "at once", "at once"], "rev-vdW-DF2": ["at once", "at once", "at once"], "optB88-vdW": [12.6, "at once", "at once"]}}}}, "SiO₂": "It wasn't calculated, since this layer isn't shown to stay at any of these temperatures, by any of the methods."}, "precursor_on_a_layer_with_one_molecule_missing": {"Cu(111)": {"note": "These take the layer as given, though r²SCAN+rVV10 doesn't show it to stay at 350 °C.", "not_searched": ["The clean face's reaction HfCp(NMe₂)₃ → Hf(NMe₂)₃* + C₅H₅* wasn't searched here."], "whole_molecule": {"held_by": "no bond or hydrogen bond, going by distances", "shortest_distances_Å": {"its H to an inhibitor's H": 2.15}, "height_of_its_Hf_above_the_undisturbed_layer's_highest_heavy_atom_Å": 3.2, "bader_charge_of_the_bound_molecule_e": 0.01, "binding_energy_eV": {"r²SCAN+rVV10": -0.6, "rev-vdW-DF2": -0.53, "optB88-vdW": -0.83, "spread": "0.30 eV (50%)"}, "vibrations": "estimated", "desorption": {"log10_rate_constant_per_second": {"r²SCAN+rVV10": ["at once", "at once", "at once"], "rev-vdW-DF2": ["at once", "at once", "at once"], "optB88-vdW": [10.5, 12.2, "at once"]}}}}, "SiO₂": "It wasn't calculated, since this layer isn't shown to stay at any of these temperatures, by any of the methods."}, "comparison": {"about": "These are calculated steps on ideal slabs, and no forecast of whether or where a film grows, even where the methods agree. A rule that we built on such steps called 22 of 50 published cases of selective deposition rightly (44%), where always saying “no selectivity” gets 25. What follows comes from the same states as the rates above. The precursor's uptake is how often an empty site gains it for at least a second. Where the bound molecule stays that long, every collision is assumed to count, less any that a calculated saddle before that state turns back. Otherwise it's the collisions times the chance of its likeliest reaction that leaves its central atom there. It has a range where a product can fall back or carry that atom off, or where the whole molecule, if it ignored its neighbours, would fill most sites but leaves within a second, as the further step that uses that state up takes a second or no time. Where r²SCAN+rVV10 has a by-product leave within that second, its calculated exit is the further step, and gives no range. By our own criterion the inhibitor stays where a lone molecule takes the layer's form within 100 s at 100 Pa, and then can't return to the gas within a second. A form that loses an H to a metal, or an acidic one to a bare metallic nitride's N or a metal's adsorbed O (whose hop to the metal is assumed), stays instead unless it's over 0.2 eV uphill in free energy, with that H adsorbed or gone as H₂ at 0.1 Pa, and always where we lack the H's energy. The layer is then taken to be complete, unless heat removes one of its molecules, or takes one over the top of a scission on a metal (other than a β hydrogen's), within a second, which may only thin it, and the precursor then has no rate. Nor has it where a form that wouldn't last crosses such a top, or loses one of two fragments other than H, sooner than it returns to the gas. Otherwise, where no form stays the surface is taken to be clean, though a few molecules may still break there, and where only another form does, whose layer wasn't calculated, the precursor has no rate. A layer is full by our own cut-off on what a further molecule gains, and a missing molecule's site is as it was before the inhibitor came. Further bonds, cross-links and reactions of a molecule's leftover ligands are left out, and only a few sorts of loss were searched. A form that has given off a by-product is assumed not to return, though on a hydroxylated oxide it might, by taking a neighbouring OH's proton.", "the_inhibitor's_fate": {"Cu(111)": {"r²SCAN+rVV10": ["stays", "stays unless it decomposes", "may decompose"], "rev-vdW-DF2": ["stays", "stays unless it decomposes", "may decompose"], "optB88-vdW": ["stays", "stays unless it decomposes", "may decompose"]}, "SiO₂": {"r²SCAN+rVV10": ["reacts too slowly to stay", "reacts too slowly to stay", "reacts too slowly to stay"], "rev-vdW-DF2": ["reacts too slowly to stay", "reacts too slowly to stay", "reacts too slowly to stay"], "optB88-vdW": ["reacts too slowly to stay", "reacts too slowly to stay", "reacts too slowly to stay"], "HSE06-D3(BJ)": ["reacts too slowly to stay", "reacts too slowly to stay", "reacts too slowly to stay"], "ωB97M-V": ["reacts too slowly to stay", "reacts too slowly to stay", "reacts too slowly to stay"]}}, "log10_of_the_precursor's_uptake_on_Cu(111)_over_that_on_SiO₂": {"without the inhibitor": {"r²SCAN+rVV10": [0.0, -0.1, -0.8], "rev-vdW-DF2": [-1.6, -2.5, -3.1], "optB88-vdW": [-0.1, -0.8, -1.6], "spread": [1.6, 2.4, 2.3]}}, "at_250_C": {"the inhibitor": "By r²SCAN+rVV10, on Cu(111) the inhibitor stays unless it decomposes, and on SiO₂ it reacts too slowly to stay. On Cu(111) heat breaks up a better-held molecule of the layer in very roughly 10^2 s (C₆H₁₃S* → C₆H₁₃* + S*, +1.4 eV), though its fragments lie so high, where its path ended, that they would nearly always rejoin. What that leaves can differ from the calculated gap. On Cu(111) no path was found for a loss by heat (C₆H₁₃S* → C₆H₁₂ + SH*), but its energy is only +1.8 eV, so heat may thin the layer.", "without the inhibitor": "By r²SCAN+rVV10, on Cu(111) the precursor is taken up by reacting (HfCp(NMe₂)₃ → C₁₁H₂₂HfN₃* + H*, by C–H scission), at about 10^4 s⁻¹. On Cu(111) that holds only if the H that it loses doesn't return, which is unlikely unless it reacts further, as the step is uphill in free energy even with that H gone as H₂. On SiO₂ the precursor is taken up by reacting (O–H* + HfCp(NMe₂)₃ → O–Hf(C₅H₅)(NMe₂)₂* + HNMe₂), at about 10^4 s⁻¹. Its calculated uptake is within tenfold on the two by r²SCAN+rVV10 and optB88-vdW, but at least tenfold faster on SiO₂ by rev-vdW-DF2. It's over 1 s⁻¹ on both by all 3 methods."}}, "run_times": {"about": "Measured hours of all the calculations that this pair draws on, most of which other records share. A card is a GPU.", "programs": ["dft", "dft", "PET-MAD-S 1.6.0", "dft-python", "simple-dftd3 1.7"], "r²SCAN+rVV10": {"core_hours": 2372.14, "card_hours": 0.39}, "rev-vdW-DF2": {"core_hours": 397.71}, "optB88-vdW": {"core_hours": 336.93}, "HSE06-D3(BJ)": {"core_hours": 2.55, "card_hours": 0.16}, "ωB97M-V": {"core_hours": 16.61, "card_hours": 0.34}, "searches, and other runs": {"core_hours": 1009.22, "card_hours": 0.26}}}